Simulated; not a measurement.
{"formula": "TiPt", "space_group": "Pmma", "property": "relaxed structure and ground state", "method": {"name": "optB88-vdW", "program": "VASP 6.6.1", "in_general": "The crystal is relaxed with density functional theory in VASP, a plane-wave PAW code, using optB88-vdW, a nonlocal van der Waals functional, with spin. DFT starts from a learned potential's guess (PET-MAD or PET-OMat) where that lies near the starting structure, and from the starting structure too where the guess goes far. A few collinear magnetic orders are tried wherever a moment survives, and the relaxation keeps the starting symmetry unless such an order lowers it. All this is at 0 K, for perfectly ordered crystals, without zero-point energy, spin–orbit coupling or a Hubbard U. VASP gives the energies, forces and stresses, and our own optimiser moves the atoms and the cell, with the stress corrected for the finite cutoff."}, "structure": {"cell": {"a": 4.636, "b": 2.769, "c": 4.871}, "sites": [["Ti", "2e", 0.25, 0, 0.1984], ["Pt", "2f", 0.25, 0.5, 0.6906]], "relaxed_in": "optB88-vdW", "starting_structure": "a calculated one from the Materials Project", "before_relaxation": {"space_group": "Pmma", "cell": {"a": 4.6, "b": 2.768, "c": 4.85}, "sites": [["Ti", "2e", 0.25, 0, 0.1988], ["Pt", "2f", 0.25, 0.5, 0.6878]]}}, "values": {"volume_Å3_per_atom": 15.63, "density_g_per_cm3": 12.9, "formation_energy_eV_per_atom": -0.96, "band_gap_eV": 0.0, "magnetic_order": "none"}, "notes_on_the_results": {"notes": ["Relaxed TiPt: space group Pmma, 4 atoms in the primitive cell, 15.63 Å³ per atom, 12.90 g/cm³", "Neighbours: Ti has 8 Pt (4 at 2.75, 2 at 2.77 and 2 at 2.83 Å) and 4 Ti (2 at 2.77 and 2 at 3.02 Å) [anticuboctahedron]. Pt has 8 Ti (4 at 2.75, 2 at 2.77 and 2 at 2.83 Å) and 4 Pt (2 at 2.77 and 2 at 2.97 Å) [anticuboctahedron].", "Formation energy: −0.960 eV per atom, from hcp Ti (space group P6_3/mmc) and fcc Pt (space group Fm-3m).", "Magnetism: no moments. No lower state came from starting with parallel or opposed spins. The first, coarse run had moments, which died in the relaxation.", "Band gap (optB88-vdW): none, so it is a metal. The density of states at the Fermi level, averaged over about 0.1 eV, is 1.04 per eV per atom."]}, "run_times": {"this_calculation": ["VASP, optB88-vdW single point, 9 runs (light settings): from 38 s (4 atoms, 72 k-points, spin-polarised) to 2.5 min (8 atoms, 192 k-points, spin-polarised) on 16 vCPUs, summing to 11 min.", "The learned potential PET-OMat, finite-difference Hessian to precondition DFT's relaxation, 3 runs (4 atoms): 8 to 10 s each on 4 vCPUs (AMD EPYC), summing to 28 s.", "VASP, optB88-vdW relaxation, 3 runs (4 atoms, 3 steps): from 2.5 min (320 k-points, spin-polarised) to 4.8 min (1,728 k-points) on 16 vCPUs, summing to 11 min.", "VASP, optB88-vdW single point with band energies (4 atoms, 672 k-points, bands at 307 k-points): 1.8 min on 16 vCPUs (AMD EPYC).", "Together these used 6.3 vCPU-hours."]}}